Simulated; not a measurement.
{"formula": "KLaTeS", "space_group": "R3m", "property": "orbital make-up of the electronic states", "method": {"name": "r²SCAN+rVV10, with Löwdin's projections of the states", "program": "our DFT code", "known_error": "In our tests on 61 crystals, our DFT code and VASP agreed within 0.05 eV on a centre and 1 point on a share nine times in ten, but another choice of orbitals often changes a share by 10 to 60% of itself, and typically moves a centre by 0.1 eV, or by 0.3 for an early metal's d and 0.7 for a metal's p."}, "notes": ["Our DFT code projects the states on free atoms' orbitals, made orthogonal by Löwdin's method, and our own script averages over energy, so counts and shares are approximate.", "A shell's centre is the mean energy of the middle 80% of its filled states, over all its element's atoms, and its marks are the means around their 10% and 90% points. Its count includes its share of the bonds, so a formally empty shell has one too.", "Energies are from the valence-band top, and states are counted down to −12 eV, or −17 for K 3p, La 5d, Te 5s, Te 5p and S 3p. A shell may have gaps between its marks, so its centre is a mean and needn't be a level. Weight in a distant band can pull a mark far out, and the centre too.", "The shares of the highest filled and the lowest empty state are means over any states that are degenerate with them. Those within 0.3 eV can differ, since a flatter band nearby can outweigh that state.", "The rest of the states lies in shells that aren't named, such as most elements' outer s, or in no orbital, as between the atoms. Most metals' empty p shells aren't projected on, so their neighbours' counts and shares take in part of that weight.", "The d shell of La is wide enough to take in part of the neighbours' states, so its weight in the filled states can be too high.", "The f shell of La is empty in the free atom, so its count is mixed in from other states, and its weight in the filled states depends much on the projection.", "r²SCAN puts the empty f levels of La too low, so their share of the lowest empty states can be too high.", "These states are calculated without spin–orbit coupling, which would split Te 5p.", "The remaining notes are on the crystal's structure and ground state.", "The gap in r²SCAN+rVV10 is typically 20 to 30% too narrow, by our tests.", "With spin–orbit coupling a gap in r²SCAN+rVV10 is usually too narrow, so it needn't be nearer the real one than the gap without."], "structure": {"cell": {"a": 4.459, "c": 23.127}, "sites": [["K", "3a", 0, 0, 0], ["La", "3a", 0, 0, 0.4846], ["Te", "3a", 0, 0, 0.2344], ["S", "3a", 0, 0, 0.7572]], "relaxed_in": "r²SCAN+rVV10", "starting_structure": "a calculated one from the Alexandria database"}, "values": {"filled_shells": {"K 3p": {"electrons_per_atom": 6.0, "centre_eV": -13.42, "lower_mark_eV": -13.5, "upper_mark_eV": -13.4}, "La 5d": {"electrons_per_atom": 1.8, "centre_eV": null, "lower_mark_eV": null, "upper_mark_eV": -0.7}, "La 4f": {"electrons_per_atom": 0.2, "centre_eV": -1.09, "lower_mark_eV": -3.6, "upper_mark_eV": -0.3}, "Te 5s": {"electrons_per_atom": 1.7, "centre_eV": -9.5, "lower_mark_eV": -9.7, "upper_mark_eV": -9.4}, "Te 5p": {"electrons_per_atom": 4.8, "centre_eV": -1.06, "lower_mark_eV": -2.2, "upper_mark_eV": -0.4}, "S 3p": {"electrons_per_atom": 4.9, "centre_eV": -2.08, "lower_mark_eV": -2.6, "upper_mark_eV": -1.1}}, "shares_within_0.3_eV_of_the_valence_band_top_percent": {"Te 5p": 73, "S 3p": 10, "La 5d": 10, "La 4f": 6, "the rest": 2}, "shares_within_0.3_eV_of_the_conduction_band_bottom_percent": {"La 5d": 70, "La 4f": 7, "S 3p": 5, "Te 5p": 3, "the rest": 15}, "shares_of_the_highest_filled_state_percent": {"Te 5p": 72, "S 3p": 13, "La 4f": 8, "La 5d": 6, "the rest": 1}, "shares_of_the_lowest_empty_state_percent": {"La 5d": 75, "S 3p": 6, "La 4f": 2, "Te 5p": 1, "the rest": 16}}, "ground_state": {"method": "r²SCAN+rVV10", "program": "our DFT code", "energy_above_hull_meV_per_atom": 27, "magnetic_order": "none"}, "notes_on_the_results": {"notes": ["Part of La 5d lies far down, among the s bands, which pull its lower mark down to −9.9 eV, and can pull its centre too, which comes out at −2.57 eV, so neither is given as a value.", "The highest energy at which K 3p holds most of the states is −13.33 eV, and the next band begins 1.60 eV above that."]}, "run_times": {"this_property": ["Our DFT code, r²SCAN+rVV10 single point with density of states (4 atoms, 7×7×7 k-mesh, 15×15×15 k-mesh for the density of states): 35 s on 16 vCPUs (Intel Xeon)."]}}